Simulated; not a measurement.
{"material": "amorphous La₅₀Zr₄₀Hf₁₀ oxide", "nominal_atomic_percent": {"Hf": 3.64, "La": 18.18, "O": 63.64, "Zr": 14.55}, "how_its_cells_were_made": "The learned potential PET-MAD-S 1.6 cooled 6 melts of about 99 atoms (starting temperature 4100 to 4500 K) at 91 to 290 K/ps, with its pressure corrected to DFT's, to 45% of their starting temperature, and then to 300 K in a few ps. VASP, in r²SCAN+rVV10 without spin, then relaxed each glass's atoms and volume at 0 K. Springs kept the hot anions from pairing. So fast a quench leaves more disorder than a real glass has, and the composition may really crystallise or unmix.", "cell": "Number 4 of 6. One cell's values scatter about the glass's.", "atoms_in_the_cell": {"Hf": 3, "La": 18, "O": 63, "Zr": 15}, "structure": {"method": "A learned potential's quench, last relaxed in r²SCAN+rVV10 by our DFT code.", "cubic_cell_side_angstrom": 11.294, "positions_angstrom": {"Hf": [[9.85, 3.72, 0.14], [5.73, 3.45, 4.55], [5.39, 7.37, 10.94]], "La": [[6.56, 11.09, 6.16], [2.3, 1.49, 6.45], [6.15, 8.44, 3.03], [2.78, 2.58, 2.84], [7.62, 1.42, 9.91], [7.84, 9.11, 8.92], [2.92, 6.75, 2.68], [8.98, 2.18, 3.07], [8.2, 5.04, 8.9], [9.05, 10.3, 0.99], [6.0, 4.02, 0.96], [0.48, 9.94, 8.91], [2.81, 7.01, 8.65], [2.82, 9.93, 1.07], [5.01, 3.52, 8.26], [2.72, 9.27, 5.42], [9.5, 2.54, 6.7], [0.11, 4.63, 3.69]], "O": [[9.13, 8.21, 2.21], [7.35, 2.91, 8.05], [1.22, 0.6, 10.0], [9.8, 9.22, 7.58], [5.99, 5.61, 8.22], [8.79, 0.28, 6.83], [5.04, 2.32, 2.89], [1.39, 9.25, 3.31], [1.63, 8.54, 10.7], [1.71, 6.27, 4.61], [7.86, 3.54, 11.07], [0.43, 7.11, 1.75], [7.39, 0.81, 1.49], [9.35, 3.8, 4.74], [3.77, 3.15, 0.67], [10.53, 5.16, 7.47], [4.72, 10.54, 2.31], [1.21, 5.68, 10.1], [2.65, 9.23, 7.95], [0.1, 10.76, 1.38], [2.25, 0.47, 4.25], [4.21, 10.82, 6.39], [7.02, 10.4, 3.93], [3.69, 1.1, 8.41], [0.7, 10.83, 6.63], [6.33, 10.97, 8.64], [7.15, 3.84, 3.07], [5.42, 2.29, 10.26], [10.13, 10.07, 3.8], [6.29, 8.79, 6.99], [9.79, 8.33, 10.83], [9.74, 1.7, 0.59], [4.86, 8.37, 9.38], [9.68, 4.27, 2.06], [6.92, 6.05, 10.82], [2.45, 0.98, 1.01], [7.23, 6.25, 2.19], [8.96, 10.8, 10.07], [9.96, 3.37, 9.32], [9.94, 6.43, 4.27], [0.45, 2.5, 7.43], [0.34, 7.54, 8.47], [6.78, 1.68, 4.7], [4.42, 7.97, 1.26], [6.8, 4.82, 5.56], [4.22, 4.81, 3.85], [4.11, 6.61, 6.5], [4.0, 5.81, 10.88], [10.49, 1.03, 4.82], [0.35, 1.93, 2.54], [4.29, 3.18, 6.04], [0.58, 3.31, 11.21], [7.09, 8.55, 0.23], [3.92, 10.82, 10.49], [8.35, 6.96, 7.53], [1.79, 3.47, 4.91], [4.15, 8.12, 4.08], [1.92, 4.69, 1.94], [2.16, 4.95, 7.49], [2.62, 3.29, 9.55], [7.16, 7.18, 4.75], [9.75, 5.75, 10.95], [11.11, 8.41, 5.52]], "Zr": [[0.48, 0.08, 3.42], [2.44, 4.47, 11.27], [2.98, 5.03, 5.61], [3.48, 1.52, 10.45], [6.03, 0.54, 2.87], [10.21, 10.43, 5.91], [10.34, 7.19, 7.0], [0.45, 1.26, 0.41], [8.08, 5.51, 4.0], [4.35, 10.36, 8.51], [6.19, 6.85, 6.56], [8.41, 6.99, 0.69], [0.59, 4.03, 8.64], [0.17, 7.22, 11.01], [10.83, 8.14, 3.42]]}}, "density": {"method": "The volume that VASP's r²SCAN+rVV10 gave after the learned potential's quench.", "known_error": "It was 4% from the measured density (root mean square) in 45 oxide glasses and dense films.", "g_per_cm3": 6.24}, "thermal_conductivity": {"method": "Calculated by the harmonic theory of Allen and Feldman, in r²SCAN+rVV10 without spin, by our plane-wave PAW DFT code. That relaxed the cell's atoms again at its volume, to 0.003 eV/Å, and found its force constants by perturbation theory, at 500 eV and Γ. They were interpolated to 4×4×4 wavevectors, with the long-ranged forces of the Born charges. A mode's diffusivity sums its couplings to the others by the heat flux, and we gave that sum's delta function a Gaussian's standard deviation of 0.97 meV, which is four spacings of the lower half of the modes. The modes have Bose–Einstein statistics, and the structure is frozen at every temperature. Anharmonicity, the long free paths of sound waves, any electrons' heat and a film's interfaces are left out.", "known_error": "It usually reads low, and it failed its check on films. For about 55 bulk oxide glasses at room temperature, it gave a median 0.8 of the measured value, and 0.65 to 1.1 for eight in ten. About a quarter of those were measured as diffusivities, which we multiplied by our own heat capacities. For 19 oxide and nitride films the median was 0.8 too, but that range was 0.5 to 1.6, and it predicted the changes between one laboratory's films no better than assuming none. In–Zn and In–Ga–Zn oxides read 0.45 to 0.75, and no oxide of Hf or Zr could be checked. Other temperatures are nearly unchecked, and the cold values can be much lower still, as Si₃N₄'s was at 100 K.", "cautions": ["Some of these results are doubtful; see the notes after them."], "at_300_k_w_per_m_k": 0.811, "along_x_y_and_z_at_300_k_w_per_m_k": [0.773, 0.84, 0.82], "by_temperature_w_per_m_k": {"100 K": 0.432, "150 K": 0.585, "200 K": 0.691, "250 K": 0.762, "300 K": 0.811, "400 K": 0.869, "500 K": 0.9, "600 K": 0.918}, "notes_on_the_results": {"cautions": ["In this cell, some interpolated modes away from Γ are imaginary, and are left out."]}}, "dielectric_response": {"method": "Perturbation theory in r²SCAN+rVV10 by our DFT code, on a shifted 2×2×2 mesh, with the ions' part from the harmonic modes at Γ. One soft mode can dominate that part in a cell.", "known_error": "These weren't themselves checked against measurements. In 356 oxide cells both constants were a median 2% above those of a method in VASP, whose static constant erred by about 25% against measured oxides. That one was 1.6 to 1.8 times too high for five of nine films with much La or Zr, and only 0.4 to 0.6 of the four highest measured constants, those of Nb₂O₅, SrTa₂O₆, LaLuO₃ and a bismuth borate.", "electronic_dielectric_constant": 4.42, "static_dielectric_constant": 25.8, "mean_born_charges_e": {"Hf": 4.85, "La": 4.21, "O": -2.6, "Zr": 4.89}}, "notes_on_the_results": {"remarks": ["1 of the 6 melts showed Bragg peaks at first, and ended amorphous only when cooled again, faster."]}, "run_times": ["r²SCAN+rVV10 relaxation, perturbation theory with a field and Allen–Feldman sums in our DFT code (99 atoms): 725 s on 16 vCPUs (AMD EPYC)."]}